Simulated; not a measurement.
{"formula": "LiYMo2O8", "space_group": "I-4", "property": "band gap", "method": {"name": "HSE06, without phonons or spin–orbit coupling, but for the values that name the coupling", "program": "dft"}, "structure": {"cell": {"a": 5.134, "c": 11.064}, "sites": [["Li", "2a", 0, 0, 0], ["Y", "2c", 0, 0.5, 0.25], ["Mo", "2b", 0, 0, 0.5], ["Mo", "2d", 0, 0.5, 0.75], ["O", "8g", 0.1544, 0.244, 0.4113], ["O", "8g", 0.1597, 0.7475, 0.8346]], "relaxed_in": "r²SCAN", "starting_structure": "a calculated one from the Materials Project"}, "values": {"band_gap_eV": 4.62, "gap_type": "direct", "valence_top_at": "Γ", "conduction_bottom_at": "Γ", "least_direct_gap_eV": 4.62, "band_gap_with_spin_orbit_eV": 4.61}, "ground_state": {"method": "r²SCAN", "program": "dft", "energy_above_hull_meV_per_atom": 4, "band_gap_eV": 3.56, "magnetic_order": "none"}, "notes_on_the_results": {"notes": ["The gap with spin–orbit coupling is HSE06's, less the 0.01 eV that the coupling takes from the gap in r²SCAN on this structure."], "on_the_method": {"known_error": "In our tests on 35 oxides of early transition metals to which it gave over 4 eV, HSE06's gap was always wider than the measured one, mostly an edge of absorption, by 1.0 eV on average."}}, "run_times": {"this_property": ["HSE06 single point with band energies (12 atoms, 32 k-points, bands at 4 k-points): 11 s on 16 vCPUs (Intel Xeon).", "r²SCAN+SOC single point with band energies (12 atoms, 75 k-points, with a search for the band edges over many further k-points): 22 s on 16 vCPUs (Intel Xeon).", "Together these used 8.8 vCPU-minutes.", "Of these, the runs added for a study of the band edges with spin–orbit coupling (methods run: r²SCAN+SOC) used 5.9 vCPU-minutes.", "A calculation may also rest on runs that weren't added for it."]}}